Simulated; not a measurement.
{"formula": "EuOF", "space_group": "R-3m", "property": "magnetic ground state among collinear orders", "method": {"name": "r²SCAN", "program": "dft", "known_error": "On compounds whose moments are Eu's in our tests, it told rightly whether a magnet has a net moment or is an antiferromagnet in 40 of 65, gave a net moment to 25 of the 51 antiferromagnets, and gave moments to all 6 that have no magnetic order. Its competing phases and elements may have used one too. Put on one zero, their energies agreed within 0.13 meV per atom in nine of ten, but about one magnetic run in fifty ended in another state."}, "notes": ["The moments are spins alone, and a site's is that within a sphere whose radius is about 0.4 of its atom's shortest bond.", "r²SCAN puts Eu's filled 4f levels too high, which narrows the gap of a compound of divalent Eu or closes it, and its volume can be 5% too small. It also binds trivalent Eu too weakly, by about 0.6 eV for each Eu atom beyond its usual error, in our test against measurement.", "Beside the open 4f shell of trivalent Ce, Eu or Yb, the gap in r²SCAN usually opens at the 4f levels, and was 4 to 8 times too narrow in our tests on five oxides."], "caution": "Some of these results are doubtful; see the notes after them.", "structure": {"cell": {"a": 3.892, "c": 19.261}, "sites": [["Eu", "6c", 0, 0, 0.2421], ["O", "6c", 0, 0, 0.1224], ["F", "6c", 0, 0, 0.3705]], "relaxed_in": "r²SCAN", "starting_structure": "a calculated one from the Materials Project"}, "values": {"magnetic_order": "antiferromagnetic", "kind_of_order_is_decided_in_this_method": false, "net_moment_μB_per_formula_unit": 0.0, "site_moments_μB": {"Eu": [5.96, -5.96], "O": [0.12, -0.12]}, "list_of_orders": [{"order": "the ground state's order (spins opposed in none of the Eu–Eu pairs at 3.67 Å and all at 4.17 Å)", "energy_meV_per_magnetic_atom": -0.8}, {"order": "parallel spins", "energy_meV_per_magnetic_atom": 0}, {"order": "spins opposed in 1/3 of the Eu–Eu pairs at 3.67 Å and 2/3 at 4.17 Å", "energy_meV_per_magnetic_atom": 3.4}, {"order": "spins opposed in 1/3 of the Eu–Eu pairs at 3.67 Å and 1/3 at 4.17 Å", "energy_meV_per_magnetic_atom": 3.6}, {"order": "spins opposed in all of the Eu–Eu pairs at 3.67 Å and all at 4.17 Å", "energy_meV_per_magnetic_atom": 5.2}]}, "ground_state": {"method": "r²SCAN", "program": "dft", "energy_above_hull_meV_per_atom": 0}, "notes_on_the_results": {"notes": ["By their coarse meshes of k-points, the list's energies can be several meV off.", "Its Eu has a moment of about 6 μB, which marks it as trivalent, or nearly so. The real trivalent ion has no moment in its ground state, since its orbital moment, which is left out here, cancels its spin. r²SCAN also puts its one empty majority-spin 4f level at or just above the Fermi level, which closes any real gap or makes it far too narrow.", "The magnetic order is undecided, since the lowest states are too close to rank with confidence. One of them has a net moment of 6.0 μB per formula unit, and the values are for another. Spins are parallel out to 3.89 Å, and opposed in all of the Eu–Eu pairs at 4.17 Å and in none at 5.35 Å. The spins form (001) layers 2.9 to 3.5 Å apart, two up and two down.", "This is the lowest state found from eight collinear starts. The list's distances and energies, per Eu, are from rougher runs with fewer k-points, on the structure relaxed from parallel spins. With the full k-points, and relaxed only where that promised a gain, this state lies 0.8 meV per Eu below parallel spins. Relaxing this order promised next to no gain, so its structure is the one to which the parallel start relaxed. The gap depends on the order: in r²SCAN and on the same k-points, another state, with a net moment of 6.0 μB per formula unit, has a gap that is 0.15 eV narrower. The list leaves out further states, from +5.6 up."]}}